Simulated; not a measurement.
{"formula": "AgCuIn2S4", "space_group": "I-42m", "property": "surface energy and band edges", "of": {"face": "(0 0 1)", "terminations": ["half a plane of AgCu, with 2 S at 1.35 Å beneath it as cut", "half a plane of AgCu, with 2 S at 1.35 Å beneath it as cut"]}, "method": {"name": "r²SCAN on a slab, with HSE06 for the band edges that are marked so", "program": "dft", "known_error": "In our tests on ten faces, ionisation energies were on average 0.4 eV off in HSE06 and 0.8 in r²SCAN, and up to 1.1 and 1.7 too low (MgO), and seven faces' affinities 0.3 and 0.4 eV off on average, and up to 0.9 and 1.2; the surface energy is untested."}, "notes": ["The cut leaves half of one plane on each side, and a face that ends in a whole plane can have very different values.", "The cut breaks 6.2 Ag–S (2.55 Å) and 6.2 Cu–S (2.30 Å) bonds per nm², for the two new faces together.", "The slab's two sides end in the same planes, but their atoms may lie differently, so its energy and stress are their means, and any pair of numbers has one for each.", "The slab is bare and stoichiometric. A learned potential (PET-OMat) chose its cut and starting positions, from which r²SCAN relaxed it, with its middle held. A reconstruction may have been missed.", "The remaining notes are on the crystal's structure and ground state.", "r²SCAN puts Cu's and Ag's filled d levels too high, so such a compound's gap is typically 0.6 to 1.1 eV too narrow, and can close."], "caution": "Some of these results are doubtful; see the notes after them.", "structure": {"cell": {"a": 5.681, "c": 11.296}, "sites": [["Ag", "2a", 0, 0, 0], ["Cu", "2b", 0, 0, 0.5], ["In", "4d", 0, 0.5, 0.25], ["S", "8i", 0.2316, 0.2316, 0.3803]], "relaxed_in": "r²SCAN", "starting_structure": "a calculated one from the Alexandria database", "slab": {"atoms": 64, "thickness_A": 22.6, "surface_cell": {"a": 8.03, "b": 8.03, "gamma": 90.0}}}, "values": {"mean_surface_energy_J_per_m2": 0.46, "ionisation_energy_eV": [5.07, 4.37], "electron_affinity_eV": [4.75, 4.06], "ionisation_energy_hse06_eV": [5.62, 4.86], "electron_affinity_hse06_eV": [4.54, 3.78], "mean_tensile_surface_stress_averaged_over_directions_N_per_m": -0.2, "outer_atoms_move_out_from_slab_middle_A": [{"Ag": -0.99, "Cu": -1.21}, {"Ag": -0.14, "Cu": -0.99}]}, "ground_state": {"method": "r²SCAN", "program": "dft", "energy_above_hull_meV_per_atom": 6, "magnetic_order": "none"}, "notes_on_the_results": {"notes": ["Relaxing moves Cu atoms by up to 1.2 Å, so the values are of a face that has rearranged, and may no longer end as it was cut."]}, "run_times": {"this_property": ["The learned potential PET-OMat, first guess at the structure, which DFT may not use (8 atoms): 10 s on 4 vCPUs (Intel Xeon).", "The learned potential PET-OMat, screening and relaxations of candidate slabs, 3 runs (at most 128 atoms): from 57 s (1 face) to 4.5 min (13 faces) on 16 vCPUs, summing to 6.6 min.", "r²SCAN relaxation in a fixed cell, 8 runs (cell with vacuum): from 35 s (48 atoms, 9 k-points, 5 steps) to 2.5 min (96 atoms, 6 k-points, 5 steps) on 16 vCPUs (AMD EPYC), summing to 11 min.", "r²SCAN single point, 15 runs: from 13 s (16 atoms, 99 k-points) to 2.2 min (48 atoms, 60 k-points, cell with vacuum) on 16 vCPUs (AMD EPYC), summing to 16 min.", "r²SCAN single point, 7 runs: from 23 s (8 atoms, 170 k-points) to 2.3 min (8 atoms, 1,260 k-points) on 4 vCPUs (AMD EPYC), summing to 5.6 min.", "r²SCAN single point with band energies, 4 runs (cell with vacuum): from 79 s (64 atoms, 16 k-points, bands at 16 k-points) to 4.2 min (96 atoms, 9 k-points, bands at 14 k-points) on 16 vCPUs (AMD EPYC), summing to 12 min.", "r²SCAN single point with band energies, 2 runs (8 atoms, bands at 1 k-point): 7 s (75 k-points) and 8 s (5×5×5 k-mesh) on 4 vCPUs (AMD EPYC).", "HSE06 single point, 5 runs: from 13 s (8 atoms, 75 k-points) to 5.0 min (64 atoms, 4 k-points, cell with vacuum) on 16 vCPUs (AMD EPYC), summing to 12 min.", "Together these used 16 vCPU-hours.", "These runs were for 5 cuts of its faces together."]}}